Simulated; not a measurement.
{"formula": "NaLi3Th2Se6", "space_group": "C2/m", "property": "spin–orbit splittings at the band edges", "method": {"name": "r²SCAN with spin–orbit coupling", "program": "dft", "known_error": "In our tests on 11 semiconductors with no atom heavier than tellurium, r²SCAN's split-off energies were typically 5% under the measured ones (in Carrier and Wei, arXiv:cond-mat/0403409), while its gaps are usually too narrow, and its spin splittings have had only one test against measurement (Sakano et al., arXiv:1205.3005)."}, "notes": ["The bands, and so the gap, were made self-consistent with spin–orbit coupling, with no atom moved.", "The crystal has an inversion, which with time reversal keeps every level twofold, so no band's spins are split.", "Coordinates of k are in the reciprocal axes of the conventional cell.", "The remaining notes are on the crystal's structure and ground state.", "The gap in r²SCAN is typically 20 to 30% too narrow, by our tests."], "values": {"r²SCAN_gap_without_the_coupling_eV": 1.83, "r²SCAN_gap_with_the_coupling_eV": 1.82, "valence_top_at": "zone-boundary point k = (0.5, 0.5, 0)", "conduction_bottom_at": "zone-boundary point k = (1, 0, 0)", "valence_spin_splitting_meV": 0, "valence_spin_splitting_coefficient_α_eV_Å": 0, "conduction_spin_splitting_meV": 0, "conduction_spin_splitting_coefficient_α_eV_Å": 0}, "structure": {"cell": {"a": 17.502, "b": 4.238, "c": 8.222, "beta": 101.76}, "sites": [["Na", "2a", 0, 0, 0], ["Li", "2c", 0, 0, 0.5], ["Li", "4i", 0.3407, 0, 0.1647], ["Th", "4i", 0.3442, 0, 0.6808], ["Se", "4i", 0.1681, 0, 0.5757], ["Se", "4i", 0.1748, 0, 0.0893], ["Se", "4i", 0.4954, 0, 0.2603]], "relaxed_in": "r²SCAN", "starting_structure": "a calculated one from the Alexandria database"}, "ground_state": {"method": "r²SCAN", "program": "dft", "energy_above_hull_meV_per_atom": 43, "magnetic_order": "none"}, "notes_on_the_results": {"notes": ["Without the coupling, neither edge is a threefold level that lies clear of the other bands, so no split-off energy is given."]}, "run_times": {"this_property": ["r²SCAN+SOC single point with band energies (12 atoms, 36 k-points, with a search for the band edges over many further k-points): 29 s on 16 vCPUs (Intel Xeon)."]}}